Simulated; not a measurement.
{"formula": "BaAu6Si2", "space_group": "P4/mmm", "property": "Bader charges", "method": {"name": "r²SCAN, with Bader's analysis of the density", "program": "our DFT code", "known_error": "In our tests on over 100 crystals, our DFT code's and VASP's mean charges of an element differed by 0.01 e in the median, and by about 0.3 e at most, in perchlorates, where our DFT code's match a calculation with all the electrons."}, "notes": ["Sites are numbered by element in the order of the structure's list, and are given only where an element's atoms differ by 0.05 e or more.", "A Bader charge is not an oxidation state: in a salt it's usually smaller, and in an alloy it also counts how the atoms share the space.", "Our own script averages the atoms' charges, and gives any maximum of the density on a bond between two like atoms of a non-metal or metalloid to those atoms.", "Electrons between the atoms, as in an electride, count as an atom's unless the density has a maximum there.", "The values leave out spin–orbit coupling."], "values": {"mean_charges_e": {"Ba": 1.45, "Au": -0.61, "Si": 1.09}, "charges_of_unlike_sites_e": {"Au1": -1.24, "Au2": -0.29, "Au3": -0.52}, "mean_basin_volumes_Å3": {"Ba": 27.6, "Au": 26.4, "Si": 11.5}}, "structure": {"cell": {"a": 4.618, "c": 9.811}, "sites": [["Ba", "1a", 0, 0, 0], ["Au", "1c", 0.5, 0.5, 0], ["Au", "1d", 0.5, 0.5, 0.5], ["Au", "4i", 0, 0.5, 0.3269], ["Si", "2h", 0.5, 0.5, 0.2412]], "relaxed_in": "r²SCAN", "starting_structure": "a calculated one from the Alexandria database"}, "ground_state": {"method": "r²SCAN", "program": "our DFT code", "energy_above_hull_meV_per_atom": 99, "magnetic_order": "none"}, "run_times": {"this_property": ["Our DFT code, r²SCAN single point with Bader charges (9 atoms, 432 k-points): 54 s on 4 vCPUs (Intel Xeon)."]}}